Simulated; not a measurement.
{"formula": "Nb2O2(Se2O5)(SeO3)2", "space_group": "Pc", "property": "point defect", "of": {"defect": "Cl on O's site", "site": ["O", "2a", 0.5879, 0.0995, 0.3288]}, "method": {"name": "r²SCAN supercell at one k-point, searched from several starting structures in PBEsol, corrected for its size, and set against HSE06's band edges", "program": "VASP 6.6.1, with our DFT code for the band edges and the permittivity, and pydefect 0.10.1 for the correction"}, "notes": ["Charges from +1 to −1 were calculated, in a supercell of 76 atoms whose images lie 10.1 Å apart. There, at one mean-value k-point, away from Γ, VASP relaxed eleven defect structures with PBEsol, and then, with r²SCAN, the best at each charge that the defect held. A relaxation stops, often at its first step in the second functional, once it is predicted to gain under 4 meV more in the first or 8 meV in the second, and that gain is counted. One that runs out of steps may have up to 50 meV left. The size correction (after Kumagai and Oba) uses a static permittivity of 12.0 to 19.3 by axis. Of three sites it is on the one that is lowest at a charge of +1, by 0.41 and 0.48 eV in PBEsol. Its other charges were started only there, and on another site its levels may differ. Of the 13 sites that O has, only three were calculated.", "Only the nearest neighbours are listed, so longer bonds may be left out.", "The remaining notes are on the crystal's structure and ground state.", "The gap in r²SCAN is typically 20 to 30% too narrow, by our tests."], "caution": "Some of these results are doubtful; see the notes after them.", "structure": {"cell": {"a": 11.461, "b": 6.724, "c": 7.59, "beta": 108.95}, "sites": [["Nb", "2a", 0, 0.0043, 0], ["Nb", "2a", 0.3496, 0.4932, 0.8893], ["Se", "2a", 0.0126, 0.4442, 0.7393], ["Se", "2a", 0.336, 0.0567, 0.1524], ["Se", "2a", 0.6613, 0.4824, 0.4333], ["Se", "2a", 0.6739, 0.0709, 0.7794], ["O", "2a", 0.0034, 0.0781, 0.2282], ["O", "2a", 0.011, 0.2871, 0.5592], ["O", "2a", 0.168, 0.4784, 0.8323], ["O", "2a", 0.1828, 0.0144, 0.0538], ["O", "2a", 0.3327, 0.2156, 0.3279], ["O", "2a", 0.3552, 0.4212, 0.6647], ["O", "2a", 0.3595, 0.2133, 0.9899], ["O", "2a", 0.5305, 0.4727, 0.5034], ["O", "2a", 0.5879, 0.0995, 0.3288], ["O", "2a", 0.6775, 0.246, 0.964], ["O", "2a", 0.7669, 0.4157, 0.626], ["O", "2a", 0.8205, 0.0212, 0.3891], ["O", "2a", 0.9921, 0.287, 0.9028]], "relaxed_in": "r²SCAN", "starting_structure": "a calculated one from the Materials Project"}, "values": {"stable_charges": null, "transition_levels": null, "formation_energy_with_fermi_level_at_valence_band_top_eV": null, "formation_energy_with_fermi_level_in_mid_gap_eV": null}, "ground_state": {"method": "r²SCAN", "program": "our DFT code", "energy_above_hull_meV_per_atom": 0, "magnetic_order": "none"}, "notes_on_the_results": {"notes": ["The band edges are HSE06's, by our DFT code, 3.7 eV apart. Aligned by the mean electrostatic potential, HSE06's valence-band top lies 0.57 eV below r²SCAN's, and its conduction-band bottom 0.34 eV above r²SCAN's, whose gap is 2.80 eV with the supercell's settings. Unless it is said below, a deep level stays put while those edges move, so its depth changes by that edge's shift.", "The defect's levels aren't settled, since at a charge of −1 the whole cell rearranged. Started from the same rearrangement, the perfect supercell gains nothing that matters in PBEsol, so the rearrangement is the defect's own, and reaches too far for this cell.", "The study goes on without counting those runs of the defect, so none of the numbers below is settled. That leaves no calculated state at a charge of −1, though one there may be stable. It may lie far lower, so any formation energy below may be far too high, and any charge beyond those that were calculated is a guess. As the Fermi level rises through the gap, the defect's charge goes from +1 to 0. (+1/0) lies 2.98 eV above the valence-band top and 0.74 eV below the conduction-band bottom: its electron traps itself on a single Nb (one with 6 O neighbours). That comes from the closed shell's own orbital, counted from the band edge, which avoids the self-interaction that spreads such a carrier. This level moves with that edge, so HSE06's shift is no part of its depth.", "At a charge of +1, it has 2 Se at 2.34 to 2.84 Å, where O had 2 Se at 1.63 to 2.77 Å, and lies 0.3 Å off the site. At a charge of 0 the defect has the trapped electron. 77% of its orbital is on one Nb. The Nb's 6 bonds to O, of 1.82 to 2.13 Å, lengthen by between 0.01 and 0.10 Å.", "Formation energy, not settled: 1.18 eV with the Fermi level in mid-gap (−0.67 eV at the valence-band top and 2.30 eV at the conduction-band bottom), under the conditions of growth that favour the defect most, with chemical potentials, counted from the elements at 0 K, of −1.20 eV for Cl and −1.11 eV for O, in equilibrium with Cl₂ gas at 1000 K and 1 bar, elemental Se and solid Nb₂O₅ from the Materials Project. Where the energy is below zero, the defect would form until it had moved the Fermi level.", "At a charge of 0 the defect can capture a hole from the valence-band top, which frees 2.98 eV. Its luminescence isn't settled, since its levels aren't, so these numbers are only for information. The atoms then move, by 3.7 amu^½ Å in mass-weighted distance, and give 0.72 eV to phonons, so the emission peaks at 2.26 eV. Of that relaxation, 0.26 eV is the correction for the cell's size, mostly for the ions' polarisation beyond it. The motion and its forces are only those within the cell. By the forces that set off that motion, the phonons' mean energy is 91 meV, and so the Huang–Rhys factor is 7.9. That makes the band 0.60 eV wide at half its height in the cold, and 0.62 eV at 300 K. The two states' parabolas cross 1.8 eV up, which is the classical barrier to capture without light. Any error in HSE06's gap passes into these energies.", "At a charge of −1 at least one starting structure didn't settle, or rearranged the whole cell, and is left out.", "These further numbers aren't settled. A state at a charge of −1 isn't counted, since the whole cell rearranged. If it is counted, then by r²SCAN's own states, at +1 and −1, without the trapped one, (+1/−1) lies 1.10 eV below the conduction-band bottom."], "on_the_method": {"known_error": "Twenty donors' levels were 0.15 eV from measured ones on average, but the seven deeper than 0.1 eV were 0.4 off and the worst 1.4; formation energies were 0.5 eV off for Schottky and Frenkel pairs, nearly all in halides, and a like calculation of neutral oxygen vacancies was 0.8 eV off."}}, "run_times": {"this_property": ["Our DFT code, r²SCAN single point (38 atoms, 18 k-points): 18 s on 4 vCPUs (AMD EPYC).", "Our DFT code, HSE06 single point with band energies (38 atoms, 18 k-points, bands at 1 k-point): 8.9 min on 16 vCPUs (Intel Xeon).", "Our DFT code, r²SCAN single point with band energies (38 atoms, 36 k-points, bands at 4 k-points): 10 s on 16 vCPUs (AMD EPYC).", "Our DFT code, r²SCAN DFPT Γ-point phonons, permittivity and Born charges with their ground state (38 atoms, 24 k-points, further k-points of its own for the field's response): 11 s on one H100 GPU.", "pydefect, finite-size charge corrections, 18 runs: 2 to 3 s each on 4 vCPUs, summing to 41 s.", "Its runs, timed or not, include those on the perfect crystal, and any on an element, but not those behind its hull of competing phases."]}}